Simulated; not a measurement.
{"formula": "K2ZrI2Cl4", "space_group": "I4/mmm", "property": "spin–orbit splittings at the band edges", "method": {"name": "r²SCAN with spin–orbit coupling", "program": "dft", "known_error": "In our tests on 11 semiconductors with no atom heavier than tellurium, r²SCAN's split-off energies were typically 5% under the measured ones (in Carrier and Wei, arXiv:cond-mat/0403409), while its gaps are usually too narrow, and its spin splittings have had only one test against measurement (Sakano et al., arXiv:1205.3005)."}, "notes": ["The bands, and so the gap, were made self-consistent with spin–orbit coupling, with no atom moved.", "The crystal has an inversion, which with time reversal keeps every level twofold, so no band's spins are split.", "The remaining notes are on the crystal's structure and ground state.", "The gap of a halide in r²SCAN+rVV10 is typically 25 to 35% too narrow, by our tests.", "With spin–orbit coupling a gap in r²SCAN+rVV10 is usually too narrow, so it needn't be nearer the real one than the gap without."], "caution": "Some of these results are doubtful; see the notes after them.", "values": {"r²SCAN_gap_without_the_coupling_eV": 2.96, "r²SCAN_gap_with_the_coupling_eV": 2.74, "valence_top_at": "Γ", "conduction_bottom_at": "Γ", "valence_spin_splitting_meV": 0, "valence_spin_splitting_coefficient_α_eV_Å": 0, "conduction_spin_splitting_meV": 0, "conduction_spin_splitting_coefficient_α_eV_Å": 0}, "structure": {"cell": {"a": 7.238, "c": 11.102}, "sites": [["K", "4d", 0, 0.5, 0.25], ["Zr", "2a", 0, 0, 0], ["I", "4e", 0, 0, 0.2606], ["Cl", "8h", 0.2394, 0.2394, 0]], "relaxed_in": "r²SCAN+rVV10", "starting_structure": "a calculated one from the Alexandria database"}, "ground_state": {"method": "r²SCAN+rVV10", "program": "dft", "energy_above_hull_meV_per_atom": 34, "magnetic_order": "none"}, "notes_on_the_results": {"notes": ["Without the coupling, the valence edge at Γ has three levels within 30 meV. With it, the second pair of levels there lies 2.8 meV lower than the first, and the third 177 meV lower. The closest fit to one threefold level has a split-off energy of 175 meV. That doesn't count as a value, since without the coupling another level lies only 224 meV beyond them, and may be among those pairs.", "Without the coupling, the conduction edge isn't a threefold level that lies clear of the other bands, so it gets no split-off energy."]}, "run_times": {"this_property": ["r²SCAN single point, 2 runs (9 atoms): 7 s (32 k-points) and 13 s (5×5×5 k-mesh) on 4 vCPUs (Intel Xeon).", "r²SCAN single point with band energies, 2 runs (9 atoms, 32 k-points): 8 s (bands at 3 k-points) and 20 s (bands at 42 k-points) on 4 vCPUs (Intel Xeon).", "r²SCAN+SOC single point with band energies (9 atoms, 32 k-points, with a search for the band edges over many further k-points): 10 s on 16 vCPUs (Intel Xeon).", "Together these used 5.9 vCPU-minutes."]}}